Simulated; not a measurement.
{"formula": "CaCo6As4", "space_group": "P-6m2", "property": "relaxed structure and formation energy", "method": {"name": "r²SCAN", "program": "dft", "known_error": "On magnetic metals in our tests, it missed measured formation enthalpies by 0.08 eV per atom and volumes by 2% on average. Its competing phases and elements may have used any of our builds. Put on one zero, their energies agreed within 0.13 meV per atom in nine of ten, but about one magnetic run in fifty ended in another state."}, "notes": ["A learned potential took the relaxation's first steps, and DFT finished it. No distortion of lower symmetry was looked for, except any that an order of spins or orbitals brings, so the crystal may be unstable against one.", "The hull is built from a list of measured and predicted phases of these elements, in the same method. Most of those were relaxed by a learned potential and then loosely by DFT, which in a few left the potential's cell as it was.", "In our tests the cohesive energies of 22 transition metals missed by 0.4 eV per atom on average, and a compound carries its elements' errors in proportion.", "The states at the Fermi level are averaged over about 0.1 eV.", "A label such as Co1 counts that element's sites, in the structure's order.", "Our list of phases has no other structure of this formula, so none was compared.", "r²SCAN puts the magnetic metals Cr, Fe and Co too low in energy beside many of their compounds, so one that has been made can seem unstable, most of all where that element is among its competing phases. In our tests, the formation energies of CoSb, Co₂P, Zr₂Co, HfCo₂, FeGe, FeSi and Cr₃Si lay about 0.1 to 0.2 eV per atom above measured ones, but those of Pt's alloys with Cr or Fe (CrPt₃, FePt, FePt₃ and Fe₃Pt) lay about as far below.", "A non-collinear magnetic order, of which none was calculated, may be lower.", "r²SCAN can give a metal moments that are too large, or that the real one lacks, and can choose the wrong order."], "caution": "Some of these results are doubtful; see the notes after them.", "values": {"formation_energy_eV_per_atom": -0.291, "energy_above_hull_meV_per_atom": 57, "cohesive_energy_eV_per_atom": 4.1, "band_gap_eV": 0.0, "states_at_fermi_level_per_eV_per_atom": 0.47, "unenhanced_sommerfeld_coefficient_mJ_per_K2_per_mol_of_atoms": 1.11, "density_g_per_cm3": 7.88, "volume_Å3_per_atom": 13.29, "magnetic_order": "antiferromagnetic", "kind_of_order_is_decided_in_this_method": true, "net_moment_μB_per_formula_unit": 0.0, "dimensions_of_bonding": 3, "is_polar": false, "nearest_neighbours_Å": {"Co–As": 2.32, "Ca–As": 2.85}, "neighbours": {"Ca": "6 As at 2.85 Å [CaAs₆ trigonal prism]", "Co1": "5 As (1 at 2.40 and 4 at 2.46 Å) and 6 Co (2 at 2.64 and 4 at 2.78 Å)", "Co2": "4 As (2 at 2.32 and 2 at 2.36 Å) and 6 Co (2 at 2.60 and 4 at 2.78 Å) [CoAs₄ tetrahedron, angles 101 to 111°]", "As1": "9 Co (6 at 2.36 and 3 at 2.40 Å)", "As2": "6 Co (2 at 2.32 and 4 at 2.46 Å) and 2 Ca at 2.85 Å"}, "shortest_distances_of_other_pairs_Å": {"Ca–Co": 3.03, "Ca–Ca": 3.65}, "lowest_mixture_of_other_formulas": [{"formula": "CoAs2", "space_group": "P2_1/c", "share_of_atoms": 0.409, "formation_energy_eV_per_atom": -0.277, "structure_is_from": "the Materials Project"}, {"formula": "Co", "share_of_atoms": 0.409}, {"formula": "CaAs", "space_group": "P-62m", "share_of_atoms": 0.182, "formation_energy_eV_per_atom": -1.288, "structure_is_from": "the Materials Project"}], "energy_above_that_mixture_meV_per_atom": 57}, "structure": {"cell": {"a": 6.801, "c": 3.649}, "sites": [["Ca", "1a", 0, 0, 0], ["Co", "3j", 0.537, 0.463, 0], ["Co", "3k", 0.2058, 0.7942, 0.5], ["As", "1c", "1/3", "2/3", 0], ["As", "3k", 0.8143, 0.1857, 0.5]], "relaxed_in": "r²SCAN", "before_relaxation": {"source": "a calculated one from the Open Quantum Materials Database", "space_group": "P-6m2", "cell": {"a": 6.828, "c": 3.63}, "sites": [["Ca", "1a", 0, 0, 0], ["Co", "3j", 0.5364, 0.4636, 0], ["Co", "3k", 0.2048, 0.7952, 0.5], ["As", "1c", "1/3", "2/3", 0], ["As", "3k", 0.8118, 0.1882, 0.5]]}}, "notes_on_the_results": {"notes": ["Through its 6 As, Ca shares faces with 2 Ca, edges with 12 Co, and corners with 12 Co. Through its 5 As, Co1 shares edges with 2 Ca and 8 Co, and corners with 4 Ca and 12 Co (Co–As–Co 120 to 133°). Through its 4 As, Co2 shares edges with 2 Ca and 6 Co, and corners with 14 Co (Co–As–Co 101 to 143°).", "The formation energy is relative to fcc Ca, ferromagnetic fcc Co (lower in r²SCAN than its usual form) and black As (not its usual form).", "The relaxed crystal is itself among the listed phases, one built by analogy with a form of CaRh₆As₄.", "In its magnetic order, a distortion shifts atoms by up to 0.01 Å, which is averaged out in the structure that is given."]}, "run_times": {"relaxation_and_ground_state": ["The learned potential PET-OMat, first guess at the structure, which DFT may not use (11 atoms): 10 s on 4 vCPUs (AMD EPYC).", "r²SCAN single point, 9 runs (11 atoms): from 17 s (270 k-points, light settings) to 2.5 min (270 k-points, spin-polarised, light settings) on 4 vCPUs (AMD EPYC), summing to 7.9 min.", "r²SCAN single point, 10 runs (spin-polarised): from 18 s (22 atoms, 135 k-points, light settings) to 80 s (22 atoms, 448 k-points) on 16 vCPUs (AMD EPYC), summing to 6.5 min.", "r²SCAN relaxation, 3 runs (spin-polarised): from 37 s (11 atoms, 360 k-points, 6 steps) to 58 s (11 atoms, 360 k-points, 11 steps) on 16 vCPUs (AMD EPYC), summing to 2.5 min.", "r²SCAN single point (11 atoms, 270 k-points, spin-polarised, light settings): 6.8 min on 4 vCPUs (AMD EPYC).", "r²SCAN single point with band energies (22 atoms, 448 k-points, bands at 150 k-points, spin-polarised): 2.1 min on 16 vCPUs (AMD EPYC).", "Together these used 4.0 vCPU-hours."]}}